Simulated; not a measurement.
{"formula": "Hf3Zr3TaN8", "space_group": "R-3m", "property": "electric field gradients and quadrupole couplings", "method": {"name": "r²SCAN", "program": "dft", "known_error": "In our tests on 74 crystals, 83 quadrupole couplings of various elements lay typically 10% from the measured ones, and within 25% four times in five, though small ones can be far off."}, "notes": ["The gradients are for atoms at rest. Vzz is the tensor's principal value of largest size. A coupling is the size of eQVzz/h, for the isotope's tabulated quadrupole moment Q (Stone, IAEA, INDC(NDS)-0833, 2021). A site's number counts its element's sites in the structure's order.", "Spin–orbit coupling is left out, which can move the gradients at and beside Hf and Ta. In our tests it moved some heavy elements' by next to nothing, and Bi's in Bi₂Se₃ by over half."], "caution": "Some of these results are doubtful; see the notes after them.", "structure": {"cell": {"a": 6.373, "c": 15.687}, "sites": [["Hf", "9d", 0.5, 0, 0.5], ["Zr", "9e", 0.5, 0, 0], ["Ta", "3b", 0, 0, 0.5], ["N", "6c", 0, 0, 0.2465], ["N", "18h", 0.1596, 0.8404, 0.5771]], "relaxed_in": "r²SCAN", "starting_structure": "a calculated one from the Alexandria database"}, "values": {"sites": {"Hf": {"Vzz_1e21_V_per_m2": 4.06, "asymmetry": 0.23, "isotope": "177Hf", "quadrupole_coupling_size_MHz": 331, "highest_NQR_line_MHz": 70.5}, "Zr": {"Vzz_1e21_V_per_m2": -1.38, "asymmetry": 0.92, "isotope": "91Zr", "quadrupole_coupling_size_MHz": 5.87, "highest_NQR_line_MHz": 1.57}, "Ta": {"Vzz_1e21_V_per_m2": 2.5, "asymmetry": 0.0, "isotope": "181Ta", "quadrupole_coupling_size_MHz": 192, "highest_NQR_line_MHz": 41.1}, "N1": {"Vzz_1e21_V_per_m2": 0.01}, "N2": {"Vzz_1e21_V_per_m2": -0.33, "asymmetry": 0.0, "Vzz_axis": "towards a neighbouring Ta", "isotope": "14N", "quadrupole_coupling_size_MHz": 0.161, "highest_NQR_line_MHz": 0.121}}}, "ground_state": {"method": "r²SCAN", "program": "dft", "energy_above_hull_meV_per_atom": 35, "magnetic_order": "none"}, "notes_on_the_results": {"notes": ["At N1, a coarser mesh of k-points changes the gradient by 80%.", "By Löwdin's projections, N1's p orbital along the axis of Vzz holds 1.42 electrons, and the two across it 1.42 each on average; N2's p orbital along the axis of Vzz holds 1.43 electrons, and the two across it 1.41 each on average. These counts move charge from anions to cations, so they compare only between sites with like neighbours, and to about 0.03 electron. In our tests an imbalance of under 0.2 electron followed the gradient poorly.", "At Hf, Zr and Ta, a coarser mesh of k-points may change the gradient by up to a quarter, or by 0.04 × 10²¹ V/m² where it is small.", "At N1 the asymmetry comes out as 0.00, with Vzz along c, and 14N's coupling and highest NQR line as 0.006 and 0.0045 MHz. Only Vzz is given as a value, and it shows only that the gradient is near zero, since in a metal so small a one may be mostly the k-mesh's noise.", "Where the asymmetry is near 1, Vzz's sign and axis say little."]}, "run_times": {"this_property": ["r²SCAN single point with electric field gradients (15 atoms, 1,024 k-points): 13 s on 16 vCPUs (AMD EPYC).", "r²SCAN single point with electric field gradients (15 atoms, 8×8×8 k-mesh): 25 s on 4 vCPUs (AMD EPYC).", "r²SCAN single point (15 atoms, 8×8×8 k-mesh): 33 s on 4 vCPUs (AMD EPYC).", "Together these used 7.3 vCPU-minutes."]}}